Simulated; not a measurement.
{"molecule": "IrCp(CO)", "what": "The cross section and rate for the ionisation of carbonyl(cyclopentadienyl)iridium by electrons, with its polarisability, in the gas", "formula": "C6H5IrO", "ligands": {"Cp": "cyclopentadienyl", "CO": "carbonyl"}, "about": "Each species is calculated as one molecule in vacuum, in its lowest form found. Molecules are chosen to fill series, and some have never been made.", "series": ["The ions of MCp(CO), in the gas", "The ions of Ir(CO)X, in the gas", "The ions of IrCpL (L neutral), in the gas", "The ions of IrCp(CO)ₙ, in the gas"], "method": {"structure": "The lowest form found of the neutral, a triplet, from starts that the learned potential OrbMol-v2 proposed. It was relaxed in ωB97X-D3(BJ), in PySCF.", "cross_section": "The binary-encounter-Bethe (BEB) model of Kim and Rudd (Phys. Rev. A 50, 3954), a formula with no fitted constant, on the binding and kinetic energies of Hartree–Fock orbitals from PySCF 2.15.1. Those are in def2-TZVP. The level with the largest share (91%) of the orbital that ωB97X-D3(BJ)'s ion lacks is moved to ωB97M-V's vertical ionisation energy, as is any that lies above that, and the others keep Hartree–Fock's energies, which are often too deep. The rates depend strongly on those levels, so they're rougher than the peak. It's the total over all the ions that a collision gives, but leaves out excitation followed by autoionisation. Orbitals of like energies are listed together. Atoms beyond Ne have that basis uncontracted, and SBKJC core potentials, after Huo and Kim (Chem. Phys. Lett. 319, 576). Ionisation from those cores is left out.", "on_G₀W₀'s_levels": "The same sum, on ωB97X-D3(BJ)'s orbitals in that basis, with their binding energies from PySCF's G₀W₀ (density-fitted, by analytic continuation), and with no level moved. Each estimates a band of the photoelectron spectrum, without spin–orbit coupling, though beyond about 20 eV a real band often breaks up into satellites. Levels that DFT puts deeper than 40 eV only keep DFT's energies, and are marked so. A level's make-up is Löwdin's, in the free atoms' orbitals. Each spin has levels of its own, which only roughly stand for the ion's multiplets.", "dipole_and_polarisability": "ωB97M-V without its VV10 term, in PySCF, with all electrons in x2c-TZVPPall and diffuse functions. The polarisability is the electronic part alone, from the dipole in small static fields."}, "checks_against_measurements": ["On 1 measured peak cross section of a transition metal's compound, BEB on Hartree–Fock's levels is off by 0.30 Å² (2.0%), but that is too few to judge. BEB on G₀W₀'s levels is off by 9.7%.", "The rates, and the cross sections away from the peak, aren't checked.", "On 23 measured first photoelectron bands of transition metals' compounds (mostly closed shells), G₀W₀ is off by a mean of 0.25 eV (2.6%) and at most 0.7 eV, which passes the limit of 5% that was set beforehand. Their deeper levels aren't checked.", "On 16 measured polarisabilities (of hydrides, halides, three metallocenes and OsO4), ωB97M-V is off by a mean of 0.31 Å³ (3.6%), which passes the limit of 6% that was set beforehand, as do its trends. It had no case like this one, so this counts as unchecked."], "doubts": ["Some of these results are doubtful; see the notes after them."], "vertical_ionisation_energy_eV": {"ωB97M-V": 7.14, "PBE0-D3(BJ)": 7.18, "r²SCAN-D4": 7.27, "B2GP-PLYP-D3(BJ)": 7.12, "CCSD(T)": 7.17}, "Hartree–Fock_orbitals_[binding_eV,kinetic_eV,electrons]": [[7.7, 31.0, 1, "moved to the ionisation energy"], [7.9, 36.6, 1], [9.1, 42.0, 1], [9.8, 46.7, 1], [10.5, 46.2, 2], [10.8, 50.7, 1], [11.1, 44.9, 1], [11.5, 55.3, 2], [12.1, 47.5, 1], [12.8, 49.4, 1], [14.9, 30.5, 1], [14.9, 36.6, 4], [15.2, 31.6, 1], [15.8, 33.6, 3], [16.0, 35.2, 1], [16.7, 50.9, 2], [17.2, 51.8, 2], [18.4, 51.2, 2], [20.0, 27.6, 2], [20.7, 36.0, 4], [21.7, 63.7, 2], [26.9, 41.3, 4], [32.7, 37.9, 2], [40.3, 77.0, 2], [65.2, 60.3, 3], [67.8, 59.9, 3], [113.9, 45.7, 2], [307.0, 436.0, 12], [561.4, 794.4, 2]], "BEB_cross_section_Å²": {"8 eV": 0.138, "10 eV": 0.728, "12 eV": 1.7, "15 eV": 3.48, "20 eV": 7.02, "30 eV": 12.7, "50 eV": 17.5, "70 eV": 18.7, "100 eV": 18.4, "200 eV": 14.9, "500 eV": 8.89, "1000 eV": 5.44}, "its_peak": {"eV": 78, "Å²": 18.7}, "BEB_rate_coefficient_for_Maxwellian_electrons_m³_per_s": {"kT = 2 eV": {"value": 9.6e-16, "with_the_methods'_highest_and_lowest_ionisation_energies": [9.2e-16, 9.6e-16]}, "kT = 3 eV": {"value": 5.5e-15, "with_the_methods'_highest_and_lowest_ionisation_energies": [5.4e-15, 5.6e-15]}, "kT = 5 eV": {"value": 2.9e-14, "with_the_methods'_highest_and_lowest_ionisation_energies": [2.9e-14, 2.9e-14]}, "kT = 10 eV": {"value": 1.3e-13, "with_the_methods'_highest_and_lowest_ionisation_energies": [1.3e-13, 1.3e-13]}}, "on_G₀W₀'s_levels": {"G₀W₀_levels_[binding_eV,kinetic_eV,electrons,make-up]": [[7.2, 36.4, 1, "44% C 2p, 25% Ir 5d"], [7.4, 43.2, 1, "59% C 2p, 30% Ir 5d"], [8.1, 51.9, 1, "82% Ir 5d"], [8.4, 51.9, 1, "73% Ir 5d"], [8.7, 51.5, 1, "79% Ir 5d"], [9.1, 55.2, 2, "82% Ir 5d"], [9.6, 55.1, 1, "78% Ir 5d"], [10.1, 36.8, 1, "73% C 2p, 21% Ir 5d"], [10.3, 40.1, 1, "61% C 2p, 33% Ir 5d"], [10.7, 40.9, 1, "57% C 2p, 33% Ir 5d"], [11.2, 44.6, 1, "49% C 2p, 43% Ir 5d"], [13.7, 36.8, 5, "76% C 2p"], [14.1, 36.7, 1, "70% C 2p"], [14.4, 33.6, 3, "70% C 2p"], [14.6, 36.3, 1, "63% C 2p, 24% H 1s"], [15.1, 51.2, 4, "60% O 2p, 33% C 2p"], [15.9, 53.7, 2, "38% O 2p, 28% C 2p"], [18.1, 30.0, 2, "50% C 2p, 26% H 1s"], [18.5, 42.0, 2, "40% C 2p, 26% C 2s"], [18.6, 36.8, 2, "48% C 2p, 26% C 2s"], [18.6, 53.0, 2, "29% C 2s, 22% C 2p"], [23.2, 42.2, 4, "55% C 2s, 29% C 2p"], [27.7, 38.5, 2, "61% C 2s, 26% C 2p"], [33.8, 78.2, 2, "57% O 2s"], [59.2, 60.6, 5, "99% Ir 5p", "DFT's"], [60.5, 60.2, 1, "98% Ir 5p", "DFT's"], [102.6, 46.7, 2, "96% Ir 5s", "DFT's"], [280.9, 435.5, 12, "99% C 1s", "DFT's"], [524.5, 793.7, 2, "100% O 1s", "DFT's"]], "BEB_cross_section_Å²": {"8 eV": 0.166, "10 eV": 1.15, "12 eV": 2.66, "15 eV": 5.04, "20 eV": 9.6, "30 eV": 16.1, "50 eV": 21.3, "70 eV": 22.3, "100 eV": 21.7, "200 eV": 17.3, "500 eV": 10.3, "1000 eV": 6.24}, "its_peak": {"eV": 73, "Å²": 22.3}, "BEB_rate_coefficient_for_Maxwellian_electrons_m³_per_s": {"kT = 2 eV": 1.4e-15, "kT = 3 eV": 8e-15, "kT = 5 eV": 4e-14, "kT = 10 eV": 1.7e-13}, "agreement": "Its first level, at 7.20 eV, is within 1% of ωB97M-V's vertical ionisation energy without its spin–orbit shift. Its peak is 19% above that on Hartree–Fock's levels, and its rate at kT = 3 eV is 44% above theirs."}, "in_ωB97M-V": {"dipole_moment_D": 2.92, "mean_polarisability_Å³": 16.0}, "atoms_in_ωB97X-D3(BJ)_Å": "Ir 0.000 0.000 0.000; C 2.247 -0.109 0.344; C 1.609 -1.143 1.093; C 0.733 -0.526 2.046; C 0.847 0.895 1.888; C 1.777 1.151 0.836; H 2.970 -0.254 -0.458; H 1.763 -2.213 0.961; H 0.130 -1.042 2.791; H 0.318 1.650 2.470; H 2.079 2.134 0.476; C -0.399 0.537 -1.742; O -0.567 0.900 -2.820", "notes_on_the_results": {"doubts": ["The singlet of IrCp(CO) lies too close to its triplet to be sure of its spin."]}, "run_times": ["ωB97X-D3(BJ) relaxations of a neutral species, with its vibrations, and its single points in four functionals and with spin–orbit coupling, and its ions at that structure, its Hartree–Fock orbitals and its dipole in small fields, in PySCF (13 atoms): 2,103 s on 8 vCPUs (AMD EPYC).", "ωB97X-D3(BJ) single points of a neutral and its cation, with the neutral's Hartree–Fock orbitals and G0W0 levels, in PySCF (13 atoms): 112 s on 8 vCPUs (AMD EPYC)."]}